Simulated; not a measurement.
{"material": "amorphous Sb₇Ge₅Se₈₈", "family": "selector and phase-change alloys", "design": {"base": "Se", "second": "Sb", "second_percent": 7, "third": "Ge", "third_percent": 5, "fourth": null, "fourth_percent": 0}, "nominal_atomic_percent": {"Ge": 5.0, "Sb": 7.0, "Se": 88.0}, "method": "One cell of this glass, which learned potentials quenched from the melt and DFT then relaxed. One cell's values scatter about the glass's. The melts were cooled under a load, which was chosen to bring six trial glasses near their measured densities. So fast a quench leaves more disorder than a real glass has, and the composition may really crystallise or unmix. VASP then calculated the cells in r²SCAN+rVV10 at one k-point, without spin. A cell counts as relaxed if no force is over 0.15 eV/Å. A learned potential proposes how the ions follow a strain or a field, and directions in which it slides are pinned. That can leave one cell's modulus a fifth too high. The moduli are Voigt's averages, an upper bound. Neighbours are counted within 0.4 Å of the sum of their covalent radii but not across four-membered rings, and their means are over the atoms. The mean bond length averages each kind of bond's median. The formation energy is from the elements' crystals and molecules, whose runs had their own cutoff and k-meshes, with no correction. The electrons' responses are plain r²SCAN's. The spectrum is of independent electrons on a finer mesh, with the empty bands raised by HSE06's shift. Tauc's line is fitted where α is 100,000 to 400,000 per cm. The index is at 1550 nm, from that spectrum alone. The index leaves out the defects' absorption, below the Tauc gap or under 0.25 eV in r²SCAN. A nearly gapless cell's index can be a fifth from the others'.", "check_against_measurements": {"summary": "Against measurements on chalcogenide films and glasses, this method's mean error, and its root-mean-square error in a change, were: density 3% low and 4% (32 cases, and 1 with no value); Young's modulus 14% low and 20% (32 cases); index 7% high and 11% (18 cases); dielectric constant κ 4% high and 24% (8 cases, and 2 with no value); Tauc gap 22% low and 29% (27 cases). Over amorphous materials of all sorts, they were 1% high and 2% for 50 bond lengths, and 1% high and 13% for 53 coordination numbers. Between like materials the Tauc gap did no better than predicting no change. There were too few cases to judge dielectric constant κ. No formation energy or thermal conductivity was compared.", "properties": {"density": {"bar": "met", "least_change_taken_as_resolved": "10%"}, "Young's modulus": {"bar": "missed, with an error in a change of 20%, against a bar of 13% and 44% for predicting no change", "least_change_taken_as_resolved": "22%"}, "refractive index": {"bar": "missed, with an error in a change of 11%, against a bar of 3.5% and 22% for predicting no change", "least_change_taken_as_resolved": "13%"}, "mean bond length": {"bar": "missed, with an error in a change of 2.7% among films, against a bar of 2% and 22% for predicting no change", "least_change_taken_as_resolved": "4%"}, "mean coordination number": {"bar": "missed, with an error in a change of 13% (15% among films), against a bar of 10% and 69% for predicting no change", "least_change_taken_as_resolved": "17%"}}, "failed": {"Tauc gap, between like materials": "an error in a change of 29%, against a bar of 9% and 24% for predicting no change"}}, "atoms_in_the_cell": {"Ge": 5, "Sb": 6, "Se": 86}, "density_g_per_cm3": 4.373, "youngs_modulus_gpa": 13.35, "mean_coordination": 2.186, "mean_bond_length_angstrom": 2.414, "formation_energy_ev_per_atom": 0.015, "static_dielectric_constant": 12.718, "refractive_index": 2.805, "tauc_gap_ev": 1.389, "bulk_modulus_gpa": 11.189, "shear_modulus_gpa": 5.13, "electronic_dielectric_constant": 8.745, "hse06_gap_between_levels_at_gamma_ev": 0.601, "failures": [], "structure_from_the_learned_potential": {"cubic_cell_side_angstrom": 14.375, "positions_angstrom": {"Ge": [[7.302, 4.373, 6.515], [12.106, 8.611, 13.335], [8.553, 11.046, 7.15], [14.033, 5.361, 3.26], [2.311, 14.182, 3.433]], "Sb": [[5.862, 13.823, 10.001], [4.634, 1.242, 7.049], [8.207, 8.911, 12.52], [8.414, 7.624, 7.945], [4.785, 10.405, 8.791], [10.216, 4.787, 10.092]], "Se": [[12.124, 10.522, 11.882], [3.211, 3.076, 12.559], [0.36, 0.792, 10.926], [11.394, 1.604, 9.349], [2.15, 13.325, 0.021], [2.417, 6.402, 13.525], [10.689, 11.15, 3.117], [2.814, 8.914, 1.147], [13.031, 6.816, 12.01], [10.117, 14.243, 10.125], [12.393, 2.345, 6.033], [10.004, 8.144, 14.267], [7.985, 5.163, 13.657], [9.319, 12.826, 4.014], [13.725, 8.925, 0.733], [7.828, 11.09, 9.371], [6.628, 10.685, 5.687], [1.212, 0.46, 5.439], [3.193, 10.146, 13.508], [9.381, 5.587, 6.673], [6.06, 13.466, 7.435], [6.481, 3.471, 14.122], [13.133, 13.247, 8.066], [9.889, 12.872, 6.298], [1.502, 4.804, 0.568], [5.284, 8.583, 10.657], [4.533, 11.639, 2.614], [10.095, 11.551, 12.309], [7.067, 12.384, 13.128], [5.579, 2.774, 12.022], [6.006, 13.95, 0.1], [10.494, 13.082, 14.146], [2.866, 13.723, 6.679], [11.5, 5.069, 12.382], [0.726, 9.112, 9.605], [10.494, 8.179, 3.508], [2.419, 11.795, 3.62], [13.008, 11.784, 3.087], [11.221, 3.062, 1.665], [10.511, 1.212, 3.02], [13.677, 11.288, 0.913], [4.794, 5.906, 1.874], [2.844, 4.114, 4.573], [3.956, 0.069, 13.393], [4.724, 8.318, 2.349], [11.872, 5.08, 4.231], [2.645, 6.403, 7.516], [6.586, 7.085, 13.495], [8.339, 8.791, 2.878], [0.491, 13.222, 9.664], [12.554, 13.96, 13.728], [14.29, 4.416, 9.917], [10.367, 2.016, 7.201], [10.076, 9.268, 6.843], [6.501, 4.193, 8.765], [13.107, 9.211, 8.403], [11.265, 12.32, 9.038], [8.234, 2.105, 11.273], [4.541, 0.735, 3.326], [3.902, 12.121, 10.459], [2.354, 9.553, 7.933], [9.807, 7.358, 10.137], [6.851, 10.31, 14.304], [0.906, 2.435, 9.238], [7.002, 8.543, 4.82], [6.587, 5.109, 2.975], [1.171, 0.537, 1.466], [2.536, 4.116, 6.923], [2.635, 5.06, 11.528], [12.169, 1.769, 12.744], [3.193, 8.654, 11.692], [7.749, 2.125, 9.006], [10.306, 2.38, 13.992], [13.124, 7.418, 6.898], [5.693, 13.138, 3.966], [10.635, 6.028, 2.485], [7.638, 2.401, 5.464], [4.964, 6.726, 7.718], [12.381, 0.712, 4.304], [0.763, 3.318, 3.794], [1.049, 7.106, 4.141], [5.611, 5.75, 5.49], [13.646, 5.549, 0.925], [13.743, 8.54, 4.844], [4.122, 1.365, 9.63], [12.387, 4.856, 8.548]]}}, "structure_relaxed_by_dft": {"cubic_cell_side_angstrom": 14.413, "positions_angstrom": {"Ge": [[7.227, 4.56, 6.425], [12.062, 8.581, 13.543], [8.511, 11.229, 7.241], [14.009, 5.213, 3.41], [2.448, 14.231, 3.482]], "Sb": [[6.153, 13.352, 10.121], [5.122, 1.56, 7.394], [8.2, 8.913, 12.624], [8.416, 7.711, 7.967], [4.674, 10.186, 8.724], [10.181, 4.903, 10.274]], "Se": [[12.159, 10.466, 12.075], [2.963, 2.823, 12.81], [0.376, 0.776, 10.852], [11.344, 1.589, 9.291], [2.03, 13.148, 0.135], [2.305, 6.238, 13.703], [10.987, 11.259, 3.491], [2.795, 9.007, 1.024], [12.986, 6.81, 12.206], [10.133, 14.156, 9.887], [12.676, 2.366, 5.968], [9.921, 8.149, 0.021], [7.874, 5.178, 14.309], [9.532, 12.97, 4.255], [13.711, 8.862, 0.87], [7.788, 11.106, 9.518], [6.668, 10.949, 5.705], [1.464, 0.407, 5.576], [3.253, 10.08, 13.378], [9.31, 5.733, 6.521], [6.285, 13.636, 7.542], [6.413, 3.412, 14.061], [13.18, 13.247, 7.976], [9.759, 13.186, 6.552], [1.41, 4.534, 0.657], [5.126, 8.278, 10.554], [4.798, 11.763, 2.525], [10.164, 11.591, 12.451], [7.078, 12.364, 13.14], [5.301, 2.715, 11.561], [5.843, 13.973, 14.272], [10.611, 13.073, 14.301], [3.456, 14.052, 6.654], [11.439, 5.069, 12.558], [0.641, 8.996, 9.631], [10.676, 8.383, 3.584], [2.77, 11.88, 3.726], [13.33, 11.732, 3.239], [10.684, 3.172, 1.566], [10.474, 1.326, 3.086], [13.699, 11.245, 1.001], [4.87, 5.991, 1.823], [2.841, 4.095, 4.533], [3.701, 14.179, 13.253], [4.708, 8.388, 2.206], [11.805, 4.955, 4.299], [2.562, 6.21, 7.587], [6.691, 6.722, 12.95], [8.518, 9.126, 2.984], [0.674, 13.435, 9.377], [12.612, 14.026, 13.825], [14.244, 4.5, 10.131], [10.628, 2.126, 7.064], [10.035, 9.459, 6.944], [6.414, 4.571, 8.691], [13.111, 9.249, 8.382], [11.633, 12.263, 9.352], [7.7, 2.176, 11.142], [4.554, 0.843, 2.945], [3.933, 11.974, 10.381], [2.288, 9.43, 7.938], [9.945, 7.473, 10.085], [6.869, 10.342, 0.005], [0.902, 2.594, 9.363], [7.071, 8.812, 4.825], [7.062, 5.683, 2.296], [1.149, 0.409, 1.542], [2.673, 3.991, 6.911], [2.684, 4.854, 11.794], [12.123, 1.761, 12.784], [3.068, 8.464, 11.665], [7.665, 2.434, 8.83], [10.13, 2.243, 13.889], [12.974, 7.427, 6.906], [5.953, 13.481, 3.616], [10.776, 6.215, 2.565], [7.379, 2.476, 5.491], [4.898, 6.838, 7.463], [12.534, 0.879, 4.082], [0.775, 3.183, 3.855], [0.99, 6.961, 4.293], [5.504, 5.907, 5.396], [13.662, 5.445, 1.058], [13.69, 8.444, 4.854], [4.269, 1.149, 9.998], [12.361, 4.867, 8.755]]}}, "run_times": ["melt and quench on a learned NEP in LAMMPS, and an anneal on PET-MAD-S 1.6, 6 runs (97 to 104 atoms): 882 to 1,382 s each on 4 vCPUs (AMD EPYC).", "r²SCAN+rVV10 relaxation in VASP, 6 runs (97 to 104 atoms): 542 to 2,393 s each on 16 vCPUs (AMD EPYC, Intel Xeon).", "r²SCAN response to a field in VASP, 4 runs (97 to 104 atoms): 2,072 to 5,077 s each on 16 vCPUs (AMD EPYC, Intel Xeon).", "r²SCAN+rVV10 force constants in VASP, 4 runs (97 to 104 atoms): 434 to 971 s each on 16 vCPUs (AMD EPYC, Intel Xeon).", "r²SCAN+rVV10 elastic constants in VASP, 6 runs (97 to 104 atoms): 544 to 1,499 s each on 16 vCPUs (AMD EPYC).", "HSE06 levels in VASP, 4 runs (97 to 104 atoms): 163 to 305 s each on 16 vCPUs (AMD EPYC, Intel Xeon).", "r²SCAN optical spectrum in VASP, 4 runs (97 to 104 atoms): 658 to 879 s each on 16 vCPUs (AMD EPYC)."]}